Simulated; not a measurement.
{"formula": "MnBrCl2", "space_group": "C2/m", "property": "refractive index and optical absorption", "method": {"name": "r²SCAN+U+rVV10 by independent particles, moved to HSE06's gap, without excitons, local fields, phonons or spin–orbit coupling", "program": "dft", "known_error": "We have no test on magnets, and in our tests on 54 other crystals with direct gaps over 1.2 eV, it missed the refractive index measured below the gap by 3% on average."}, "notes": ["In a magnet one shift for all transitions is crude, and those within an ion's own shell, which colour many such crystals, are missing. Local fields would lower the index and the absorption most for light polarised perpendicular to its layers. In our tests on four layered semiconductors, that index less the one within the layers was 0.2 to 0.6 too high, so a large birefringence may be half the real one, and a small one many times too small or of the wrong sign.", "The onsets share the error of HSE06's gap. In our tests on 44 magnetic insulators of 3d metals, HSE06 missed the measured gap, mostly an edge of absorption, by 0.7 eV on average, and was usually too wide.", "The remaining notes are on the crystal's structure and ground state.", "In our tests on five chlorides and bromides, the gap in r²SCAN with a U was up to 1.5 eV too narrow.", "r²SCAN+U+rVV10 can choose the wrong magnetic order, or give one to a crystal that really has none."], "caution": "Some of these results are doubtful; see the notes after them.", "values": {"refractive_index_at_long_wavelengths": 2.2, "electronic_permittivity": 4.85, "refractive_index_at_589_nm": 2.65, "refractive_index_at_589_nm_by_polarisation": {"at 40° from a": 2.01, "at 47° from c": 2.75, "along b": 3.08}, "birefringence_at_long_wavelengths": 0.597, "birefringence_at_589_nm": 1.069, "abbe_number": null, "onset_of_direct_absorption_at_1_per_μm_eV": 1.99, "onset_above_band_gap_eV": 0.12, "onset_of_direct_absorption_at_10_per_μm_eV": 2.09, "direct_absorption_at_589_nm_per_μm": 10, "efficiency_of_an_ideal_solar_cell_0.5_μm_thick_by_direct_absorption_percent": 20.9}, "structure": {"cell": {"a": 6.398, "b": 10.441, "c": 6.03, "beta": 97.39}, "sites": [["Mn", "4g", 0, 0.1746, 0], ["Br", "4i", 0.1615, 0, 0.2461], ["Cl", "8j", 0.178, 0.3233, 0.228]], "relaxed_in": "r²SCAN+U+rVV10 (U = 1.7 eV on Mn)", "starting_structure": "a calculated one, made by putting other elements into a structure from the Materials Project or the Crystallography Open Database and relaxing it with the learned potential PET-OMat"}, "ground_state": {"method": "r²SCAN+U+rVV10", "program": "dft", "energy_above_hull_meV_per_atom": 99, "magnetic_order": "antiferromagnetic"}, "notes_on_the_results": {"notes": ["Every transition is moved up by 0.97 eV, which makes the least direct gap 1.99 eV, as in HSE06. The band gap in HSE06 is 1.87 eV, and without phonons nothing is absorbed between the two.", "The transition across r²SCAN+U+rVV10's least direct gap, at Γ, is forbidden or nearly so: its Kane energy 2|p|²/m is under 0.01 eV. The first transition at that point whose mean Kane energy is 1 eV or more lies 2.88 eV higher.", "The polarisations' onsets lie close together: their spread, from where one reaches 1 per μm to where all do, is 0.02 eV.", "Up to 9 eV, the mean ε₂, smoothed by 0.1 eV, has peaks of 5.3 at 2.6 eV, 4.0 at 3.2 eV, 4.1 at 5.3 eV and 1.9 at 7.1 eV.", "Light of 589 nm lies above the direct gap, so the index there is the real part of a complex one, which we haven't tested and which can change fast with the wavelength. The mean index rises by 0.3994 from 656 to 486 nm, for an Abbe number of 4.0, which doesn't count, since the crystal absorbs at or near those wavelengths.", "Sunlight (AM1.5G) offers 17.7 mA/cm² above the band gap of 1.87 eV, of which a film 500 nm thick on a mirror, with no reflection at its front, absorbs 14.5 by direct transitions. With only the radiative loss of a perfect absorber with that gap, a film's efficiency would be 20.9%."]}, "run_times": {"this_property": ["HSE06 single point with band energies (8 atoms, 36 k-points, bands at 6 k-points, spin-polarised): 45 s on 16 vCPUs (Intel Xeon).", "r²SCAN+U+rVV10 single point with independent-particle optics (8 atoms, 192 k-points, 48-point k-mesh for the optics, 83 bands, k·p interpolation between the k-points, spin-polarised): 68 s on 16 vCPUs (Intel Xeon).", "r²SCAN+U+rVV10 single point with independent-particle optics (8 atoms, 192 k-points, 1 k-point for the optics, 23 empty bands, spin-polarised): 68 s on 16 vCPUs (Intel Xeon).", "Together these used 48 vCPU-minutes."]}}